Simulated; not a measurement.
{"formula": "Ti2Pd5Cu", "space_group": "I4/mmm", "property": "magnetocrystalline anisotropy and orbital moments", "method": {"name": "r²SCAN with spin–orbit coupling, in the projected form, by second variation, summed by tetrahedra, without the spins' canting", "program": "dft", "known_error": "On 20 ferromagnetic metals in our tests, given their measured structures and orders, it had the measured easy direction for 16 and the anisotropy constant within a factor of two for 10, but another order can reverse its sign. r²SCAN has no unique form for spins that can tilt. On 60 random magnets with small cells, in the DFT code but with smearing, older PAW data and coarser k-meshes, the spin–orbit part in its multicollinear form, which we trust less, differed from the projected form's by a median of 21%, and had the other sign for 6."}, "notes": ["The anisotropy is for 0 K, and includes the dipolar energy. We haven't tested the orbital moments against measurements.", "The remaining notes are on the crystal's structure and ground state.", "r²SCAN can give a metal moments that are too large, or that the real one lacks, and can choose the wrong order."], "caution": "The crystal's structure or ground state is in some doubt; see the notes after the results.", "structure": {"cell": {"a": 5.554, "c": 7.528}, "sites": [["Ti", "4c", 0, 0.5, 0], ["Pd", "2a", 0, 0, 0], ["Pd", "8f", 0.25, 0.25, 0.25], ["Cu", "2b", 0, 0, 0.5]], "relaxed_in": "r²SCAN", "starting_structure": "a calculated one from the Alexandria database"}, "values": {"anisotropy_constant_MJ_per_m3": 0.049, "anisotropy_energy_meV_per_magnetic_atom": 0.018, "easy_axis": "c", "direction_is_clear_of_the_k_point_error": true, "orbital_moments_μB": {"spins along c": {"Ti": -0.003}, "spins along a": {"Ti": -0.003}}}, "ground_state": {"method": "r²SCAN", "program": "dft", "energy_above_hull_meV_per_atom": 73, "magnetic_order": "antiferromagnetic", "kind_of_order_is_decided_in_this_method": false}, "notes_on_the_results": {"notes": ["In the calculated order, spins are opposed in all of the Ti–Ti pairs at 3.76 Å and in all at 3.93 Å. The real crystal's pattern can be another.", "Spin–orbit coupling is added to the collinear state by second variation. In r²SCAN the spin moments within atomic spheres are Ti ±0.56 μB.", "The easy axis is c. Spins at right angles to it, along a, cost 0.0177 meV per magnetic atom more, so K = 0.049 MJ/m³, to within about 0.012 from the k-points and how they are summed.", "In meV per magnetic atom, the energy along a less that along c is made of +0.0163 from spin–orbit coupling in second variation with smearing, +0.0015 from removing the smearing and −0.0002 from the dipolar fields between the atoms (without a sample's shape). Half the change in each element's spin–orbit energy is Ti +0.0020, Pd +0.0214, Cu −0.0069. That splits what two elements cause together equally between them, and would add up to the first part if second order were exact.", "Orbital moments are means over a site's atoms, projected on orthogonalised (Löwdin) atomic orbitals, in second variation, and positive where parallel to the atom's spin.", "The dipolar part is summed over the spin density of the run without spin–orbit coupling. It leaves out each atom's field on itself, taking an atom to be all the points that lie nearest to it.", "In its projected form, r²SCAN sees the spin density only along the direction that is being tested, so a tilt of the spins away from that direction has no exchange field. Symmetry lets the spins cant when they lie along some of these directions. The projected form leaves out the energy of that canting, which can exceed the whole anisotropy, and reverse its sign.", "The finest k-mesh has 2,744 points. The directions' energies are summed on it by tetrahedra, which have no smearing but converge more slowly with the k-mesh. The density, the spin and orbital moments and the elements' shares have a Gaussian smearing of 0.1 eV. The PAW data and the cutoff, of 495 eV, are the defaults of the DFT code.", "The remaining notes are on the crystal's structure and ground state.", "The magnetic order is undecided, since the lowest states are too close to rank with confidence."]}, "run_times": {"this_property": ["r²SCAN single point (8 atoms, 7×7×7 k-mesh, spin-polarised): 42 s on 4 vCPUs (Intel Xeon).", "NumPy and SciPy, dipolar sum over the spin density: 7 s on 4 vCPUs (Intel Xeon).", "r²SCAN single point with force-theorem magnetic anisotropy, continued from the converged state (8 atoms, 7×7×7 k-mesh, 14×14×14 k-mesh for the non-self-consistent bands, spin-polarised): 7.0 min on 4 vCPUs (Intel Xeon).", "Together these used 31 vCPU-minutes."]}}